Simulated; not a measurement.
{"formula": "TiS3", "space_group": "P2_1/m", "property": "the electronic and static permittivities, Born charges and optical vibrations at Γ", "method": {"name": "the dielectric response, starting from the crystal as relaxed in PBE", "program": "our DFT code", "as_run": ["Our DFT code calculated the response to a field and the vibrations at Γ by perturbation theory in PBE, for the relaxed crystal."], "in_general": "Perturbation theory gives the electronic permittivity and, except in most magnets, the Born charges. Where it can't take the ground state's functional, another stands in. Harmonic vibrations give the ions' part. Against measurements, r²SCAN's electronic permittivity was typically 5% off (HSE06's 2%), at worst 31% high or 66% low, and the top frequency 3%. Across 120 crystals, r²SCAN's static permittivity was typically 4% off below 20, and 21% above. Our DFT code gives the electrons' response and force constants. A repeat uses VASP. Our own scripts take slopes where runs give only forces or Berry phases, impose symmetry and sum rules, find the modes, and apply Gonze and Lee's formulas.", "caveats": ["In our tests r²SCAN's ε∞ was 7% above measurement in GaAs, but 29% in Cu₂O, whose band edge has d states."]}, "notes": ["Our DFT code calculated the response to a field and the vibrations at Γ by perturbation theory in PBE, for the relaxed crystal."], "caution": "Some of these results are doubtful; see the notes after them.", "values": {"electronic_permittivity": null, "static_permittivity": null, "refractive_index": null, "birefringence": null, "lowest_optical_vibration_at_Γ_in_cm⁻¹": null, "highest_vibration_at_Γ_without_the_longitudinal_shift_in_cm⁻¹": null, "highest_vibration_at_Γ_with_the_longitudinal_shift_in_cm⁻¹": null}, "structure": {"cell": {"a": 5.032, "b": 3.418, "c": 9.711, "beta": 94.58}, "sites": [["Ti", "2e", 0.2287, 0.25, 0.3617], ["S", "2e", -0.0011, 0.25, 0.7938], ["S", "2e", 0.5911, 0.25, 0.7934], ["S", "2e", 0.743, 0.25, 0.4546]], "relaxed_in": "PBE", "starting_structure": "a measured one from the Crystallography Open Database"}, "notes_on_the_results": {"notes": ["This tool's values are printed only as calculated, and are too unsure to count as results. In PBE the least direct gap is only 0.26 eV, which is under the limit that we set for relying on the response to a field.", "Electronic permittivity ε∞, with the ions held: 13.80 along b, and from 4.51 to 9.75 in the plane of a and c, with a mean of 9.35. Well below the gap and above the vibrations, the mean gives a refractive index of 3.058, and the birefringence is 1.591. Light that passes straight through the layers has indices of 3.122 and 3.715, which differ by 0.593. In PBE, whose gaps are usually too narrow, the least direct gap is only 0.26 eV, so the index and the figures that follow from it may be too large. In our tests r²SCAN's ε∞ was 7% above measurement in GaAs, but 29% in Cu₂O, whose band edge has d states.", "Born charges in e, as means over directions: Ti +2.99 (principal values +0.95, +2.00 and +6.01), S1 −0.66 (principal values −1.54, −0.59 and +0.14), S2 −0.65 (principal values −1.54, −0.56 and +0.16), S3 −1.68 (principal values −2.93, −1.59 and −0.51).", "Static permittivity, with the ions free and the cell held: 24.8 along b, and from 4.65 to 11.2 in the plane of a and c, with a mean of 13.5. For a field straight across the layers it is 4.65. Of the 4.18 that the ions add to the mean, 3.46 comes from the vibration at 254 cm⁻¹ (kinetic energy 67% Ti and 33% S). The lowest vibration that adds 0.1 or more is at 196 cm⁻¹ (99% S), and adds 0.21. The polar vibrations' mean frequency, weighted by what each adds and taken over inverse squares, is 249 cm⁻¹.", "Optical vibrations at Γ, without the longitudinal shift, run from 71 to 546 cm⁻¹, and number 21. The lowest one's kinetic energy is 94% S, and the highest one's 97% S. With the field that a long polar wave brings, the highest frequency in any direction is 546 cm⁻¹."], "on_the_method": {"caveats": ["This tool's values are printed only as calculated, and are too unsure to count as results.", "In PBE, whose gaps are usually too narrow, the least direct gap is only 0.26 eV, so the index and the figures that follow from it may be too large."]}}, "run_times": {"this_calculation": ["Our DFT code, PBE DFPT Γ-point phonons, permittivity and Born charges with their ground state (8 atoms, 240 k-points, 1,680-point k-mesh for the field's response in a reduced basis): 2.8 min on 16 vCPUs (AMD EPYC)."]}}